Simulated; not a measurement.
{"formula": "AgInS2", "space_group": "Pna2_1", "property": "point defect", "of": {"defect": "Mg on In's site"}, "method": {"name": "HSE06 supercell at one k-point, with the atoms held where r²SCAN left them after a search in PBEsol, and corrected for its size", "program": "VASP 6.6.1, with our DFT code for the band gap and the permittivities, and pydefect 0.10.1 for the correction", "known_error": "Only two deep acceptors' levels were checked, which were 0.06 and 0.13 eV deeper than measured; it binds localised holes less deeply than our study in r²SCAN, by up to 2 eV in the widest gaps."}, "notes": ["Charges from +1 to −1 were calculated, in a supercell of 48 atoms whose images lie 9.8 Å apart. There, at one mean-value k-point, away from Γ, VASP relaxed eight defect structures with PBEsol, and then, with r²SCAN, the best at each charge that the defect held. A relaxation stops, often at its first step in the second functional, once it is predicted to gain under 4 meV more in the first or 8 meV in the second, and that gain is counted. One that runs out of steps may have up to 50 meV left. The size correction (after Kumagai and Oba) uses a static permittivity of 9.1 to 9.7 by axis.", "This Mg has no valence electron left to give once the defect's charge is −1, so at +1 the further holes are on the host's atoms, some of which may have formed a new bond. Only the nearest neighbours are listed, so longer bonds may be left out.", "The remaining notes are on the crystal's structure and ground state.", "r²SCAN puts Cu's and Ag's filled d levels too high, so such a compound's gap is typically 0.6 to 1.1 eV too narrow, and can close."], "caution": "Some of these results are doubtful; see the notes after them.", "structure": {"cell": {"a": 7.049, "b": 8.297, "c": 6.744}, "sites": [["Ag", "4a", 0.0883, 0.124, 0], ["In", "4a", 0.0771, 0.6258, -0.0046], ["S", "4a", 0.0719, 0.6217, 0.3637], ["S", "4a", 0.0892, 0.1285, 0.3786]], "relaxed_in": "r²SCAN", "starting_structure": "a measured one from the Crystallography Open Database"}, "values": {"host_band_gap_eV": 1.6, "stable_charges": [1, -1], "further_charges_may_be_stable": true, "transition_levels": [{"charges": "+1/-1", "above_valence_band_eV": 0.21, "below_conduction_band_eV": 1.4}]}, "ground_state": {"method": "r²SCAN", "program": "our DFT code", "energy_above_hull_meV_per_atom": 0, "magnetic_order": "none"}, "notes_on_the_results": {"notes": ["VASP then ran HSE06 on four of the defect's structures and on the perfect cell, with the atoms held. Those are the states that were stable in r²SCAN or might become so, and the hybrid hasn't tested any other charge. The valence-band top is the perfect cell's highest level, moved by r²SCAN's step from its k-point to the true top, and the gap of 1.6 eV is HSE06's by our DFT code.", "As the Fermi level rises through the gap, the defect's charge goes from +1 to −1. (+1/−1) lies 0.21 eV above the valence-band top and 1.40 eV below the conduction-band bottom. It takes more than one electron at once, but there the charge 0 lies 0.06 eV higher, so near that a negative U isn't shown.", "Counting from the valence-band top, the study from r²SCAN's energies, in the same gap, has (+1/0) unsettled at 0.09 eV; (0/−1) at 0.11 eV. That study's energy at a charge of 0 isn't plain r²SCAN's, whose self-interaction tends to spread a carrier. The trapped hole's energy is taken from its orbital, as calculated in the same structure without that carrier.", "At a charge of −1, it has 4 S at 2.43 Å, where In had 4 S at 2.48 Å. At a charge of +1, it has 4 S at 2.34 to 2.52 Å, where In had 4 S at 2.48 Å, and lies 0.6 Å off the site, and 2 S atoms have moved 1.1 Å off their sites.", "Another form of this crystal is 1 meV per atom lower, so this one may be unstable to a distortion that this supercell can't hold."]}, "run_times": {"this_property": ["Our DFT code, r²SCAN single point (16 atoms, 36 k-points): 14 s on 4 vCPUs (AMD EPYC).", "Our DFT code, HSE06 single point (16 atoms, 54 k-points): 3.7 min on 16 vCPUs (AMD EPYC).", "Our DFT code, r²SCAN single point with band energies (16 atoms, 54 k-points, bands at 4 k-points): 22 s on 4 vCPUs (AMD EPYC).", "Our DFT code, r²SCAN DFPT Γ-point phonons, permittivity and Born charges with their ground state (16 atoms, 72 k-points, 294-point k-mesh for the density and further k-points of its own for the field's response): 3.9 min on 16 vCPUs (AMD EPYC).", "pydefect, finite-size charge corrections, 12 runs: 2 to 3 s each on 4 vCPUs, summing to 26 s.", "Its runs, timed or not, include those on the perfect crystal, and the semilocal search for the defect's structures."]}}